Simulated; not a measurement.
{"material": "an amorphous solid of 10.6% BaO, 42.3% Bi₂O₃, 47.1% SiO₂ by moles", "nominal_atomic_percent": {"Ba": 2.82, "Bi": 22.64, "O": 61.95, "Si": 12.59}, "how_its_cells_were_made": "The learned potential PET-MAD-S 1.6 cooled 6 melts of about 99 atoms (starting temperature 3600 to 4300 K) at 78 to 95 K/ps, with its pressure corrected to DFT's, to 45% of their starting temperature, and then to 300 K in a few ps. VASP, in r²SCAN+rVV10 without spin, then relaxed each glass's atoms and volume at 0 K. Springs kept the hot anions from pairing. So fast a quench leaves more disorder than a real glass has, and the composition may really crystallise or unmix.", "cells": 6, "density": {"method": "The volume that VASP's r²SCAN+rVV10 gave after the learned potential's quench.", "known_error": "It was 4% from the measured density (root mean square) in 45 oxide glasses and dense films.", "g_per_cm3": 6.59}, "thermal_conductivity": {"method": "Calculated by the harmonic theory of Allen and Feldman, in r²SCAN+rVV10 without spin, by our plane-wave PAW DFT code. That relaxed each cell's atoms again at its volume, to 0.003 eV/Å, and found its force constants by perturbation theory, at 500 eV and Γ. They were interpolated to 4×4×4 wavevectors, with the long-ranged forces of the Born charges. A mode's diffusivity sums its couplings to the others by the heat flux, and we gave that sum's delta function a Gaussian's standard deviation of 0.93 to 1 meV, which is four spacings of the lower half of the modes. The modes have Bose–Einstein statistics, and the structure is frozen at every temperature. Anharmonicity, the long free paths of sound waves, any electrons' heat and a film's interfaces are left out.", "known_error": "It usually reads low, and it failed its check on films. For about 55 bulk oxide glasses at room temperature, it gave a median 0.8 of the measured value, and 0.65 to 1.1 for eight in ten. About a quarter of those were measured as diffusivities, which we multiplied by our own heat capacities. For 19 oxide and nitride films the median was 0.8 too, but that range was 0.5 to 1.6, and it predicted the changes between one laboratory's films no better than assuming none. In–Zn and In–Ga–Zn oxides read 0.45 to 0.75, and no oxide of Hf or Zr could be checked. Other temperatures are nearly unchecked, and the cold values can be much lower still, as Si₃N₄'s was at 100 K.", "numerical_tests": "In tests on three to fourteen oxide cells each, other k-points, a higher cutoff or HSE06 moved the value at 300 K by under 2%. Twice the atoms moved Al₂O₃'s by 2%, and SiO₂'s by −1 ± 8%. VASP's force constants, with our own sum, agreed within 3% in two cells.", "cautions": ["Some of these results are doubtful; see the notes after them."], "at_300_k_w_per_m_k": 0.447, "its_standard_error_over_the_cells": 0.01, "by_cell_at_300_k_w_per_m_k": {"1": 0.395, "2": 0.433, "3": 0.477, "4": 0.442, "5": 0.474, "6": 0.462}, "thermal_diffusivity_at_300_k_mm2_per_s": 0.234, "by_temperature_w_per_m_k": {"100 K": 0.267, "150 K": 0.339, "200 K": 0.388, "250 K": 0.422, "300 K": 0.447, "400 K": 0.479, "500 K": 0.498, "600 K": 0.51}, "notes_on_the_results": {"cautions": ["In cell 1, some interpolated modes away from Γ are imaginary, and are left out."]}}, "minimum_thermal_conductivity": {"method": "Cahill and Pohl's formula, for comparison, with the speeds of sound from Voigt's averages of VASP's r²SCAN+rVV10 elastic constants. For those a learned potential proposed how the ions follow a strain.", "known_error": "For about 75 oxides and nitrides, the value at 300 K was a median 1.0 times the measured one, and 0.7 to 1.6 for eight in ten. Such cells' Young's moduli average about a fifth under the measured ones, so the speeds are probably a tenth low.", "longitudinal_and_transverse_speeds_km_per_s": [2.98, 1.64], "at_300_k_w_per_m_k": 0.52, "at_high_temperature_w_per_m_k": 0.54}, "thermodynamics": {"method": "Our harmonic sums over the same r²SCAN+rVV10 modes of our DFT code, at constant volume.", "known_error": "They weren't checked against measurements. They leave out anharmonicity, expansion, the glass transition and the configurational entropy.", "heat_capacity_j_per_g_k": {"100 K": 0.15, "150 K": 0.201, "200 K": 0.239, "250 K": 0.268, "300 K": 0.29, "400 K": 0.321, "500 K": 0.34, "600 K": 0.352}, "vibrational_entropy_at_300_k_j_per_k_and_mole_of_atoms": 24.3, "zero_point_energy_mev_per_atom": 68.3}, "vibrations": {"method": "Our sums over the same harmonic r²SCAN+rVV10 modes and Allen–Feldman diffusivities of our DFT code, with the cells pooled. A participation ratio is 1 where all atoms share a mode's energy equally.", "known_error": "They weren't checked against measurements. In four cells of various glasses, VASP's wavenumbers agreed within about 5 cm⁻¹ (root mean square). So small a cell describes the lowest band poorly, and overstates a localised mode's participation ratio.", "columns": ["per cent of the modes", "their mean diffusivity in mm²/s", "per cent of the conductivity at 300 K", "their mean participation ratio at Γ", "per cent of the infrared intensity at Γ, by the Born charges of every cell"], "by_wavenumber_per_cm": {"0 to 100": [19.4, 0.321, 35.2, 0.22, 1.9], "100 to 200": [18.5, 0.221, 22.3, 0.34, 10.3], "200 to 300": [12.7, 0.238, 15.3, 0.28, 11.1], "300 to 400": [11.0, 0.212, 10.5, 0.26, 9.4], "400 to 500": [11.7, 0.19, 8.6, 0.27, 13.1], "500 to 600": [8.3, 0.195, 5.4, 0.22, 9.3], "600 to 700": [2.9, 0.056, 0.5, 0.07, 2.8], "700 to 800": [1.5, 0.018, 0.1, 0.07, 2.0], "800 to 900": [5.3, 0.076, 0.6, 0.1, 14.8], "900 to 1000": [6.3, 0.151, 1.2, 0.12, 18.4], "1000 to 1100": [2.1, 0.11, 0.2, 0.05, 5.9], "1100 to 1200": [0.3, 0.08, 0.0, 0.03, 1.1]}}, "dielectric_response": {"method": "Perturbation theory in r²SCAN+rVV10 by our DFT code, on a shifted 2×2×2 mesh, with the ions' part from the harmonic modes at Γ. One soft mode can dominate that part in a cell, so these are medians over every cell.", "known_error": "These weren't themselves checked against measurements. In 356 oxide cells both constants were a median 2% above those of a method in VASP, whose static constant erred by about 25% against measured oxides. That one was 1.6 to 1.8 times too high for five of nine films with much La or Zr, and only 0.4 to 0.6 of the four highest measured constants, those of Nb₂O₅, SrTa₂O₆, LaLuO₃ and a bismuth borate.", "electronic_dielectric_constant": 3.97, "static_dielectric_constant": 17.9, "mean_born_charges_e": {"Ba": 2.82, "Bi": 3.82, "O": -2.21, "Si": 3.39}}, "run_times": ["r²SCAN+rVV10 relaxation, perturbation theory with a field and Allen–Feldman sums in our DFT code, 6 runs (97 to 103 atoms): 655 to 860 s each on 16 vCPUs (AMD EPYC)."]}